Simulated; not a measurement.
{"formula": "Fe2Ni8Al", "space_group": "C2/m", "property": "magnetic moments under pressure", "method": {"name": "r²SCAN, from cells of slightly less and more volume with the shape and atoms relaxed, at 0 K", "program": "dft", "known_error": "In our tests of r²SCAN on three strongly magnetic metals, the net moment's fall with pressure was within 12% of the measured one in two of them, but three times too small in YFe₂, and in 29 crystals whose d ln m/d ln V was 1 or more, another meta-GGA found no magnetic order in half, and typically differed by a factor of two in the rest."}, "notes": ["The remaining notes are on the crystal's structure and ground state.", "r²SCAN puts the magnetic metals Cr, Fe and Co too low in energy beside many of their compounds, so one that has been made can seem unstable, most of all where that element is among its competing phases.", "r²SCAN can give a metal moments that are too large, or that the real one lacks, and can choose the wrong order."], "values": {"log_moment_slope_with_log_volume": 0.76, "hydrostatic_bulk_modulus_GPa": 199}, "structure": {"cell": {"a": 12.663, "b": 3.54, "c": 5.589, "beta": 105.85}, "sites": [["Fe", "4i", 0.2737, 0, 0.3525], ["Ni", "4i", 0.0922, 0, 0.4579], ["Ni", "4i", 0.1813, 0, 0.9096], ["Ni", "4i", 0.3612, 0, 0.814], ["Ni", "4i", 0.4548, 0, 0.2773], ["Al", "2a", 0, 0, 0]], "relaxed_in": "r²SCAN", "starting_structure": "a calculated one from the Alexandria database"}, "ground_state": {"method": "r²SCAN", "program": "dft", "energy_above_hull_meV_per_atom": 55, "magnetic_order": "ferromagnetic"}, "notes_on_the_results": {"notes": ["With 2% less and more volume (steps of 0.02 in ln V), and the shape and atoms relaxed, in the same magnetic order, the pressure changes by +4.17 and −3.80 GPa, which is a bulk modulus of 199 GPa. Each 1% of volume changes a by 0.31%, b by 0.37% and c by 0.33%, and the angles too.", "The integral of the spin density's size, which is 1.13 μB per atom, changes by −1.54% when squeezed and by +1.50% when stretched, so d ln m/d ln V is 0.76. The net moment changes by −0.140 and +0.134 μB per formula unit."]}, "run_times": {"this_property": ["r²SCAN relaxation in a fixed cell, 9 runs (11 atoms, 800 k-points, spin-polarised): from 22 s (1 step) to 53 s (3 steps) on 16 vCPUs, summing to 5.2 min."]}}